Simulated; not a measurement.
{"formula": "Y3Cu3Al", "space_group": "C2/m", "property": "plasma frequency and Fermi velocity", "method": {"name": "r²SCAN", "program": "The DFT code and BoltzTraP2 26.3.1", "known_error": "In our tests on 28 metals, its plasma frequencies missed the measured ones by 13% in the median and were mostly too high, most of all in the magnets Fe and FeSn, at 1.7 and 2.6 times the measured."}, "notes": ["BoltzTraP2 interpolated the bands from 1947 irreducible k-points. The sums over the Fermi surface are at 300 K, without spin–orbit coupling. The plasma frequency is Drude's, unscreened. All electrons are taken to have one mean free path λ, which isn't calculated. Correlations that make electrons heavier are left out.", "These are the figures of the magnetic order that is given, and can change much with that order."], "structure": {"cell": {"a": 10.726, "b": 4.099, "c": 14.12, "beta": 109.77}, "sites": [["Y", "4i", 0.0195, 0, 0.3801], ["Y", "4i", 0.1086, 0, 0.9213], ["Y", "4i", 0.2407, 0, 0.2305], ["Cu", "4i", 0.3753, 0, 0.457], ["Cu", "4i", 0.4015, 0, 0.9223], ["Cu", "4i", 0.4552, 0, 0.7628], ["Al", "4i", 0.2559, 0, 0.5857]], "relaxed_in": "r²SCAN", "starting_structure": "a calculated one from the Alexandria database"}, "values": {"plasma_frequency_eV": 2.43, "rms_fermi_velocity_1e5_m_per_s": 2.53, "resistivity_times_mean_free_path_1e-16_ohm_m2": 22.9, "lowest_plasma_frequency_eV": 1.47, "highest_plasma_frequency_eV": 3.54, "resistivity_times_mean_free_path_along_best_axis_1e-16_ohm_m2": 11.0, "resistivity_times_mean_free_path_along_worst_axis_1e-16_ohm_m2": 59.7}, "ground_state": {"method": "r²SCAN", "program": "dft", "energy_above_hull_meV_per_atom": 49, "magnetic_order": "antiferromagnetic"}, "notes_on_the_results": {"notes": ["The plasma frequency is 3.54 eV along b, 1.75 at 9° from [101] and 1.47 at 7° from [10−1], with a root mean square of 2.43. On their own k-mesh, these sums have 0.74 states per eV and atom at the Fermi level.", "The resistivity times λ is 11.0 × 10⁻¹⁶ Ω m² along b, 43.2 at 5° from [101] and 59.7 at 12° from [10−1], with a harmonic mean of 22.9.", "The remaining notes are on the crystal's structure and ground state.", "Each spin is spread over several atoms or lies between them. The spin density's absolute value adds up to 1.15 μB per formula unit, and the moments within atomic spheres, without their signs, to 0.31. The state that counts as parallel spins has a net moment of 0.97 μB per formula unit. DFT often gives a metal weak moments that the real one lacks, so this one's may not be real."]}, "run_times": {"this_property": ["r²SCAN single point with band energies, 25 runs (28 atoms, 144 k-points, spin-polarised): from 2.2 min (bands at 44 k-points) to 14 min (bands at 184 k-points) on 16 vCPUs (Intel Xeon), summing to 2.3 h.", "BoltzTraP2, band interpolation and Boltzmann transport, 5 runs (28 atoms): from 6 s (44 bands, 44 irreducible k-points) to 32 s (46 bands, 1,947 irreducible k-points) on 4 vCPUs, summing to 66 s.", "Together these used 37 vCPU-hours."]}}